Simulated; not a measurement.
{"formula": "Li3TaO4", "space_group": "P2/c", "property": "refractive index and optical absorption", "method": {"name": "r²SCAN by independent particles, moved to HSE06's gap, without excitons, local fields, phonons or spin–orbit coupling", "program": "dft", "known_error": "In our tests on 54 crystals with direct gaps over 1.2 eV, it missed the refractive index measured below the gap by 3% on average, while Abbe numbers were about a quarter too high, and absorption near the edge was often only half the measured."}, "notes": ["The onsets share the error of HSE06's gap. In our tests on 35 oxides of early transition metals to which it gave over 4 eV, HSE06's gap was always wider than the measured one, mostly an edge of absorption, by 1.0 eV on average.", "Coordinates of k are in the reciprocal axes of the conventional cell.", "The remaining notes are on the crystal's structure and ground state.", "In a wide-gap oxide of Ti, V, Nb, Ta, Mo or W, the gap in r²SCAN is typically 0 to 15% below the measured edge of absorption, by our tests."], "structure": {"cell": {"a": 6.007, "b": 5.983, "c": 12.771, "beta": 103.52}, "sites": [["Li", "2e", 0, 0.109, 0.25], ["Li", "2e", 0, 0.6668, 0.25], ["Li", "2f", 0.5, 0.6199, 0.25], ["Li", "4g", 0.1249, 0.1253, 0.5828], ["Li", "4g", 0.1739, 0.3767, 0.0915], ["Li", "4g", 0.3248, 0.125, 0.9245], ["Ta", "2f", 0.5, 0.0903, 0.25], ["Ta", "4g", 0.3008, 0.3773, 0.4164], ["O", "4g", 0.0928, 0.386, 0.9119], ["O", "4g", 0.0964, 0.1393, 0.4207], ["O", "4g", 0.2595, 0.1136, 0.7451], ["O", "4g", 0.2711, 0.3612, 0.2583], ["O", "4g", 0.4291, 0.3878, 0.5746], ["O", "4g", 0.4352, 0.1413, 0.0919]], "relaxed_in": "r²SCAN", "starting_structure": "a calculated one from the Materials Project"}, "values": {"refractive_index_at_long_wavelengths": 1.91, "electronic_permittivity": 3.64, "refractive_index_at_589_nm": 1.94, "refractive_index_at_589_nm_by_polarisation": {"at 42° from c": 1.93, "at 29° from a": 1.94, "along b": 1.95}, "birefringence_at_long_wavelengths": 0.019, "birefringence_at_589_nm": 0.02, "abbe_number": 43, "onset_of_direct_absorption_at_1_per_μm_eV": 6.35, "onset_above_band_gap_eV": 0.12, "onset_of_direct_absorption_at_10_per_μm_eV": 6.6, "direct_absorption_at_589_nm_per_μm": 0, "efficiency_of_an_ideal_solar_cell_0.5_μm_thick_by_direct_absorption_percent": 0.0}, "ground_state": {"method": "r²SCAN", "program": "dft", "energy_above_hull_meV_per_atom": 0, "magnetic_order": "none"}, "notes_on_the_results": {"notes": ["Every transition is moved up by 1.10 eV, which makes the least direct gap 6.32 eV, as in HSE06. The band gap in HSE06 is 6.23 eV, and without phonons nothing is absorbed between the two.", "The transition across r²SCAN's least direct gap, at a point near k = (0.1, 0.1, −0.46), is forbidden or nearly so: its Kane energy 2|p|²/m is under 0.01 eV. The first transition at that point whose mean Kane energy is 1 eV or more lies 0.85 eV higher.", "The polarisations' onsets lie close together: their spread, from where one reaches 1 per μm to where all do, is 0.05 eV.", "Up to 13 eV, the mean ε₂, smoothed, has peaks of 7.4 at 7.5 eV and 5.3 at 11.3 eV."]}, "run_times": {"this_property": ["HSE06 single point with band energies (48 atoms, 12 k-points, bands at 4 k-points): 36 s on 16 vCPUs (AMD EPYC).", "r²SCAN single point with independent-particle optics, 2 runs (48 atoms, 40 k-points): 18 s (1 k-point for the optics, 107 empty bands) and 5.8 min (142 empty bands) on 16 vCPUs (AMD EPYC).", "Together these used 1.8 vCPU-hours."]}}